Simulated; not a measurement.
{"formula": "Mo3Sb7", "space_group": "Im-3m", "property": "phonon-limited electrical resistivity", "method": {"name": "Harmonic phonons and their coupling to the electrons by linear response in r²SCAN, without spin–orbit coupling, and then the Boltzmann equation, whose result our own script scales to the converged plasma energy", "program": "dft", "known_error": "In our tests it gave 0.35 to 1.6 times the measured resistivities of 37 compounds, and typically 0.85 times."}, "notes": ["The mesh of phonons stands for a supercell 17 Å wide. The electrons' smearing of 0.4 eV, with which the phonons were calculated, can hide a weak charge-density wave. For the sums over the Fermi surface, the phonons and their coupling were interpolated onto a much denser mesh.", "In our tests on 20 superconductors, λ in r²SCAN was typically 1.5 times the value inferred from experiment."], "caution": "Some of these results are doubtful; see the notes after them.", "values": {"resistivity_300K_microohm_cm": 250, "resistivity_rise_300K_percent_per_K": 0.35, "resistivity_77K_microohm_cm": 50, "resistivity_of_8nm_wire_along_best_of_three_axes_300K_microohm_cm": 280, "current_weighted_mean_free_path_300K_nm": 1.1, "drude_lifetime_300K_fs": 3.4, "electronic_thermal_conductivity_by_wiedemann_franz_300K_W_per_m_K": 2.9, "plasma_energy_eV": 2.4, "root_mean_square_fermi_speed_1e6_m_per_s": 0.24, "states_of_both_spins_at_fermi_level_per_eV_per_atom": 0.86, "electron_phonon_coupling_lambda": 1.24, "transport_electron_phonon_coupling": 1.23, "phonon_energy_below_which_half_of_the_transport_coupling_lies_meV": 12, "phonon_energy_below_which_half_of_the_resistivity_at_77K_lies_meV": 10}, "measured": ["Measured: electron–phonon coupling constant 0.57 (polycrystal, by McMillan's formula, McMillan equation).", "Measured: resistivity 160 μΩ cm (cubic Ir3Ge7-type, 295 K, electrical transport)."], "structure": {"cell": {"a": 9.62}, "sites": [["Mo", "12e", 0.342, 0, 0], ["Sb", "12d", 0.25, 0, 0.5], ["Sb", "16f", 0.1607, 0.1607, 0.1607]], "relaxed_in": "r²SCAN", "starting_structure": "a calculated one from the Materials Project"}, "ground_state": {"method": "r²SCAN", "program": "dft", "energy_above_hull_meV_per_atom": 1, "magnetic_order": "none"}, "notes_on_the_results": {"notes": ["In μΩ cm, the resistivity is 1207 times the transport coupling, λ_tr, over the square of the plasma energy in eV, times 0.98 for how fully 300 K excites the phonons, and times 0.98 for the rest: the current favours the states that scatter least, and the bands change within kT of the Fermi level. The rise with temperature and the value at 77 K are by Ziman's formula, which at 77 K lay 10 to 80% above the full Boltzmann equation in our tests.", "The mean free path is so short that a real crystal's resistivity would begin to saturate, below the value given. The wire is a square one along an edge of the cubic cell, whose walls scatter every electron diffusely. Wires in other directions may differ: in our two tests on cubic metals, they gave up to 7% more in NiAl, and about twice as much in ReO₃.", "The mean free path isn't scaled to the converged plasma energy, and its convergence with the mesh for the Fermi surface wasn't checked. With an eighth of the points on the mesh for the Fermi surface, the resistivity comes out 3% lower, and the wire's differs by 2%. The full mesh's density of states is within 3% of the converged one. The phonons' own mesh wasn't refined."]}, "run_times": {"this_property": ["r²SCAN single point, 2 runs (20 atoms): 4 s (3×3×3 k-mesh) and 12 s (6×6×6 k-mesh) on 4 vCPUs.", "r²SCAN relaxation (20 atoms, 5×5×5 k-mesh, 2 steps): 9 s on 16 vCPUs (AMD EPYC).", "r²SCAN DFPT electron–phonon coupling with its ground state, Boltzmann resistivity and Eliashberg equations (20 atoms, 4×4×4 k-mesh, 2×2×2 q-mesh, 10×10×10 fine k- and q-mesh): 12 min on 60 vCPUs (AMD EPYC).", "Together these used 12 vCPU-hours."]}}